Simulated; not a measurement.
{"formula": "RbAsBr4", "space_group": "Cmcm", "property": "refractive index and optical absorption", "method": {"name": "r²SCAN+rVV10 by independent particles, moved to HSE06's gap, without excitons, local fields, phonons or spin–orbit coupling", "program": "dft", "known_error": "In our tests on 54 crystals with direct gaps over 1.2 eV, it missed the refractive index measured below the gap by 3% on average, while Abbe numbers were about a quarter too high, and absorption near the edge was often only half the measured."}, "notes": ["Local fields would lower the index and the absorption most for light polarised perpendicular to its layers. In our tests on four layered semiconductors, that index less the one within the layers was 0.2 to 0.6 too high, so a large birefringence may be half the real one, and a small one many times too small or of the wrong sign.", "The onsets share the error of HSE06's gap. In our tests on 150 semiconductors to which it gave 1 to 4 eV, HSE06 missed the measured gap by 0.3 eV on average, and was up to about 1 eV too narrow in ionic ones.", "Coordinates of k are in the reciprocal axes of the conventional cell."], "caution": "Some of these results are doubtful; see the notes after them.", "structure": {"cell": {"a": 5.27, "b": 20.567, "c": 7.46}, "sites": [["Rb", "4c", 0, 0.4128, 0.25], ["As", "4c", 0, 0.1072, 0.25], ["Br", "4a", 0, 0, 0], ["Br", "4c", 0, 0.591, 0.25], ["Br", "8f", 0, 0.1844, 0.0036]], "relaxed_in": "r²SCAN+rVV10", "starting_structure": "a calculated one from the Alexandria database"}, "values": {"refractive_index_at_long_wavelengths": 2.7, "electronic_permittivity": 7.29, "refractive_index_at_589_nm": 2.24, "refractive_index_at_589_nm_by_polarisation": {"along a": 2.48, "along b": 2.41, "along c": 2.41}, "birefringence_at_long_wavelengths": 1.186, "birefringence_at_589_nm": 0.077, "abbe_number": null, "onset_of_direct_absorption_at_1_per_μm_eV": 1.11, "onset_above_band_gap_eV": 0.06, "onset_of_direct_absorption_at_10_per_μm_eV": 1.11, "direct_absorption_at_589_nm_per_μm": 21, "efficiency_of_an_ideal_solar_cell_0.5_μm_thick_by_direct_absorption_percent": 30.9}, "ground_state": {"method": "r²SCAN+rVV10", "program": "dft", "energy_above_hull_meV_per_atom": 54, "magnetic_order": "none"}, "notes_on_the_results": {"notes": ["Every transition is moved up by 0.33 eV, which makes the least direct gap 1.11 eV, as in HSE06. The band gap in HSE06 is 1.05 eV, and without phonons nothing is absorbed between the two.", "The transition across r²SCAN+rVV10's least direct gap, at a point near k = (0.51, 0.26, 0.15), is allowed: its Kane energy 2|p|²/m is 3.21 eV, as a mean over polarisations (9.5 along a, 0.07 along b and 0.02 along c).", "Some polarisation reaches 1 per μm at 1.11 eV, and at 1.79 eV all of them do, a spread of 0.68 eV. By axis, it is first reached at 1.11 eV along a, 1.60 eV along b and 1.79 eV along c.", "Up to 8 eV, the mean ε₂, smoothed by 0.1 eV, has peaks of 7.6 at 1.2 eV, 6.9 at 3.9 eV and 3.1 at 5.2 eV.", "Light of 589 nm lies above the direct gap, so the index there is the real part of a complex one, which we haven't tested and which can change fast with the wavelength. The mean index rises by 0.0361 from 656 to 486 nm, for an Abbe number of 33.4, which doesn't count, since the crystal absorbs at or near those wavelengths.", "Sunlight (AM1.5G) offers 45.5 mA/cm² above the band gap of 1.05 eV, of which a film 500 nm thick on a mirror, with no reflection at its front, absorbs 44.0 by direct transitions. With only the radiative loss of a perfect absorber with that gap, a film's efficiency would be 30.9%.", "The remaining notes are on the crystal's structure and ground state.", "At its size, the gap in r²SCAN+rVV10 is typically 20 to 40% too narrow, by our tests, and can be under half the real one."]}, "run_times": {"this_property": ["HSE06 single point with band energies (12 atoms, 48 k-points, bands at 2 k-points): 30 s on 32 vCPUs (Intel Xeon).", "r²SCAN+rVV10 single point with independent-particle optics (12 atoms, 48 k-points, 122 bands, k·p interpolation between the k-points): 91 s on 4 vCPUs (Intel Xeon).", "r²SCAN+rVV10 single point with independent-particle optics (12 atoms, 48 k-points, 1 k-point for the optics, 21 empty bands): 47 s on 4 vCPUs (Intel Xeon).", "Together these used 25 vCPU-minutes."]}}